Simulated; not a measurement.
{"formula": "NaTl3Th2Se6", "space_group": "C2/m", "property": "electric field gradients and quadrupole couplings", "method": {"name": "r²SCAN+rVV10", "program": "dft", "known_error": "In our tests on 74 crystals, 83 quadrupole couplings of various elements lay typically 10% from the measured ones, and within 25% four times in five, though small ones can be far off."}, "notes": ["The gradients are for atoms at rest. Vzz is the tensor's principal value of largest size. A coupling is the size of eQVzz/h, for the isotope's tabulated quadrupole moment Q (Stone, IAEA, INDC(NDS)-0833, 2021). A site's number counts its element's sites in the structure's order.", "Spin–orbit coupling is left out, which can move the gradients at and beside Tl and Th. In our tests it moved some heavy elements' by next to nothing, and Bi's in Bi₂Se₃ by over half.", "We haven't compared a gradient at Tl1, Tl2 and Th with measurement, so the known error doesn't cover it.", "The remaining notes are on the crystal's structure and ground state.", "The gap in r²SCAN+rVV10 is typically 20 to 30% too narrow, by our tests."], "structure": {"cell": {"a": 19.772, "b": 4.305, "c": 9.069, "beta": 108.91}, "sites": [["Na", "2a", 0, 0, 0], ["Tl", "2c", 0, 0, 0.5], ["Tl", "4i", 0.3461, 0, 0.1758], ["Th", "4i", 0.3386, 0, 0.6837], ["Se", "4i", 0.1683, 0, 0.1059], ["Se", "4i", 0.177, 0, 0.5512], ["Se", "4i", 0.485, 0, 0.7592]], "relaxed_in": "r²SCAN+rVV10", "starting_structure": "a calculated one from the Alexandria database"}, "values": {"sites": {"Na": {"Vzz_1e21_V_per_m2": 0.57, "asymmetry": 0.01, "Vzz_axis": "along a", "isotope": "23Na", "quadrupole_coupling_size_MHz": 1.44, "highest_NQR_line_MHz": 0.722}, "Tl1": {"Vzz_1e21_V_per_m2": 14.1, "asymmetry": 0.39}, "Tl2": {"Vzz_1e21_V_per_m2": -9.39, "asymmetry": 0.47}, "Th": {"Vzz_1e21_V_per_m2": 10.7, "asymmetry": 0.41, "isotope": "229Th", "quadrupole_coupling_size_MHz": 804, "highest_NQR_line_MHz": 234}, "Se1": {"Vzz_1e21_V_per_m2": 2.2, "asymmetry": 0.17}, "Se2": {"Vzz_1e21_V_per_m2": 3.32, "asymmetry": 0.55}, "Se3": {"Vzz_1e21_V_per_m2": -4.46, "asymmetry": 0.72}}}, "ground_state": {"method": "r²SCAN+rVV10", "program": "dft", "energy_above_hull_meV_per_atom": 42, "magnetic_order": "none"}, "run_times": {"this_property": ["r²SCAN+rVV10 single point with electric field gradients (12 atoms, 108 k-points): 9 s on 16 vCPUs (Intel Xeon)."]}}